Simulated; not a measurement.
{"formula": "Ba3Co(CN)3", "space_group": "P6_3/m", "property": "Seebeck coefficient against doping and temperature", "of": {"carriers": "electrons"}, "method": {"name": "Boltzmann equation at a constant relaxation time, on HSE06's bands with spin–orbit coupling", "program": "The DFT code and BoltzTraP2 26.3.1", "known_error": "In our tests on 16 doped crystals with gaps under 1 eV in r²SCAN, it missed 66 measured coefficients by 20 μV/K in the median, and nine in ten by under 70. Our tests had bands that were fitted to HSE06's levels at fewer k-points."}, "notes": ["Each mass is that of one parabolic band with as many electrons and the same conductivity or Seebeck coefficient. Those are of the electrons alone, and count the undoped crystal's own among them.", "The values without an axis are for grains of all orientations side by side.", "While one sign of carrier conducts, the coefficient depends on how the relaxation time changes with energy, and not on its length. The second set of values has scattering in proportion to the density of states, which in doped crystals missed measurements by more, nearly always falling short, and sometimes had the wrong sign.", "Doping only moves the Fermi level in the static crystal's bands, which is crude at 10²¹ per cm³. Phonon drag and polarons are left out, and whether the crystal can be so doped or so heated isn't calculated."], "caution": "Some of these results are doubtful; see the notes after them.", "structure": {"cell": {"a": 9.069, "c": 5.775}, "sites": [["Ba", "6h", 0.3775, 0.0691, 0.25], ["Co", "2c", "1/3", "2/3", 0.25], ["C", "6h", 0.156, 0.6941, 0.25], ["N", "6h", 0.0317, 0.7155, 0.25]], "relaxed_in": "r²SCAN", "starting_structure": "a calculated one from the Materials Project"}, "values": {"net_doping_per_cm3": [1e+18, 1e+19, 1e+20, 1e+21], "seebeck_coefficient_microvolt_per_K": {"300 K": [-492, -297, -128, -32], "600 K": [-597, -400, -214, -82], "900 K": [-620, -468, -277, -125]}, "seebeck_coefficient_with_scattering_by_density_of_states_microvolt_per_K": {"300 K": [-438, -245, -82, 10], "600 K": [-526, -329, -142, -8], "900 K": [-569, -384, -192, -42]}, "seebeck_coefficient_by_axis_microvolt_per_K": {"a": {"300 K": [-490, -295, -125, -10], "600 K": [-585, -388, -199, -48], "900 K": [-619, -442, -248, -84]}, "c": {"300 K": [-496, -302, -135, -64], "600 K": [-627, -430, -249, -124], "900 K": [-623, -518, -329, -171]}}, "conductivity_over_relaxation_time_1e18_per_ohm_m_s": {"300 K": [0.028, 0.28, 2.7, 19], "600 K": [0.026, 0.26, 2.5, 18], "900 K": [0.024, 0.22, 2.1, 16]}, "conductivity_over_relaxation_time_by_axis_1e18_per_ohm_m_s": {"a": {"300 K": [0.032, 0.32, 3.0, 17], "600 K": [0.028, 0.28, 2.6, 15], "900 K": [0.023, 0.22, 2.1, 13]}, "c": {"300 K": [0.021, 0.21, 2.1, 24], "600 K": [0.021, 0.21, 2.2, 23], "900 K": [0.024, 0.22, 2.2, 23]}}, "undoped_seebeck_coefficient_microvolt_per_K": {"600 K": -244, "900 K": -152}, "undoped_seebeck_coefficient_with_scattering_by_density_of_states_microvolt_per_K": {"600 K": -855, "900 K": -516}, "undoped_seebeck_coefficient_by_axis_microvolt_per_K": {"a": {"600 K": -636, "900 K": -431}, "c": {"600 K": 278, "900 K": 148}}, "undoped_conductivity_over_relaxation_time_1e18_per_ohm_m_s": {"600 K": 0.0001, "900 K": 0.0075}, "undoped_conductivity_over_relaxation_time_by_axis_1e18_per_ohm_m_s": {"a": {"600 K": 8.8e-05, "900 K": 0.0059}, "c": {"600 K": 0.00013, "900 K": 0.011}}, "undoped_carriers_of_each_sign_per_cm3": {"600 K": 2500000000000000.0, "900 K": 2.1e+17}, "fermi_level_above_the_conduction_band_bottom_eV": {"300 K": [-0.08, -0.02, 0.07, 0.27], "600 K": [-0.22, -0.1, 0.03, 0.25], "900 K": [-0.4, -0.22, -0.03, 0.22]}, "conductivity_mass_in_electron_masses": {"300 K": [0.99, 1.0, 1.0, 1.5], "600 K": [1.1, 1.1, 1.1, 1.6], "900 K": [1.3, 1.3, 1.3, 1.7]}, "seebeck_mass_in_electron_masses": {"300 K": [0.99, 0.99, 1.1, 1.1], "600 K": [1.1, 1.1, 1.2, 1.4], "900 K": [1.3, 1.3, 1.3, 1.6]}, "highest_power_factor_over_relaxation_time_1e10_W_per_m_K2_s": {"300 K": 4.8, "600 K": 14, "900 K": 26}, "doping_at_that_power_factor_per_cm3": {"300 K": 3e+20, "600 K": 3e+20, "900 K": 1e+21}, "seebeck_coefficient_at_that_power_factor_microvolt_per_K": {"300 K": -74, "600 K": -133, "900 K": -125}, "with_a_coefficient_of_at_least_100_microvolt_per_K": {"highest_power_factor_over_relaxation_time_1e10_W_per_m_K2_s": {"300 K": 4.6}, "doping_at_that_power_factor_per_cm3": {"300 K": 2e+20}, "seebeck_coefficient_at_that_power_factor_microvolt_per_K": {"300 K": -102}}, "gap_of_these_bands_eV": 1.18}, "ground_state": {"method": "r²SCAN", "program": "dft", "energy_above_hull_meV_per_atom": 0, "magnetic_order": "none"}, "notes_on_the_results": {"notes": ["HSE06's levels were calculated at every k-point. A rough fit to them, from r²SCAN's bands, served only to choose the first of those k-points.", "The bands have a gap of 1.18 eV, against a gap of 0.79 eV in r²SCAN with spin–orbit coupling.", "Within 0.3 eV of their bottom, the conduction bands have minima at Γ (one valley) and at K (2 valleys, 0.15 eV higher). Valleys with a barrier of under 15 meV between them count as one. Where two bands cross, the interpolation can make the crossing look like a valley.", "The sums count the calculated bands' states within 1.2 eV of the band edges, with BoltzTraP2's limit on the Fermi function's argument (fd._FD_XMAX) set to 60. For the second set, our script finds the mean squared velocity at each energy in bins of 0.005 meV, on up to eight randomly shifted k-meshes.", "BoltzTraP2 interpolated the bands from 125 k-points that symmetry leaves distinct, and misses further points near the edges by about 2 meV. As a check, the sums were repeated with those further points in the interpolation, with other random shifts. That changes the given tables of Seebeck coefficients and conductivities by 6% or less, with a coefficient's size taken as at least 86 μV/K and at most 500.", "The undoped crystal's own electrons and holes change the coefficient by 10 μV/K or more up to 10¹⁸ per cm³ at 900 K, and the second set's often at heavier doping and lower temperature too. Those values hang on the gap, and on giving electrons and holes the same relaxation time.", "The undoped values hang on the gap, and the coefficient above all on the assumption that electrons and holes have the same relaxation time. At 600 K they hold only for a perfect crystal, since a real one's defects can outnumber so few carriers. At 300 K so few carriers cross the gap that they aren't given.", "The highest power factor is sought among the dopings of 10¹⁷ to 10²¹ per cm³ that give the coefficient the carriers' own sign, and leave the Fermi level within 0.5 eV of the gap. At 900 K it is still rising at one of those limits. At 300 K its coefficient is under 100 μV/K in size, so the carriers' own conduction of heat would leave a poor thermoelectric.", "The remaining notes are on the crystal's structure and ground state.", "At its size, the gap in r²SCAN is typically 20 to 40% too narrow, by our tests, and can be under half the real one."]}, "run_times": {"this_property": ["r²SCAN+SOC single point with band energies, 5 runs (20 atoms, 80 k-points): from 17 s (bands at 4 k-points) to 65 s (bands at 78 k-points) on 16 vCPUs, summing to 2.8 min.", "Gaussian-process model of a hybrid's correction to the bands, 4 runs: 1 to 2 s each on 4 vCPUs (Intel Xeon), summing to 5 s.", "HSE06+SOC single point with band energies, 4 runs (20 atoms, 12 k-points, light settings): from 1.7 min (bands at 9 k-points) to 2.1 min (bands at 12 k-points) on 32 vCPUs (AMD EPYC), summing to 7.8 min.", "HSE06+SOC single point with band energies, 3 runs (20 atoms, 12 k-points, light settings): from 3.8 min (bands at 11 k-points) to 9.5 min (bands at 77 k-points) on 32 vCPUs (Intel Xeon), summing to 22 min.", "BoltzTraP2, band interpolation and Boltzmann transport, 2 runs (20 atoms, 8 bands): 11 s (125 irreducible k-points) and 12 s (165 irreducible k-points) on 4 vCPUs (AMD EPYC).", "BoltzTraP2, band interpolation and search for valleys (20 atoms, 8 bands, 125 irreducible k-points): 4 s on 4 vCPUs (AMD EPYC).", "Together these used 16 vCPU-hours."]}}